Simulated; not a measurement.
{"formula": "Y3Os", "space_group": "Pnma", "property": "orbital make-up of the electronic states", "method": {"name": "r²SCAN, with Löwdin's projections of the states", "program": "our DFT code", "known_error": "In our tests on 61 crystals, our DFT code and VASP agreed within 0.05 eV on a centre and 1 point on a share nine times in ten, but another choice of orbitals often changes a share by 10 to 60% of itself, and typically moves a centre by 0.1 eV, or by 0.3 for an early metal's d and 0.7 for a metal's p."}, "notes": ["Our DFT code projects the states on free atoms' orbitals, made orthogonal by Löwdin's method, and our own script averages over energy, so counts and shares are approximate.", "A shell's centre is the mean energy of the middle 80% of its filled states, over all its element's atoms, and its marks are the means around their 10% and 90% points. Its count includes its share of the bonds, so a formally empty shell has one too.", "Energies are from the Fermi level, and states are counted down to −12 eV, or −17 for Y 4d. A shell may have gaps between its marks, so its centre is a mean and needn't be a level. Weight in a distant band can pull a mark far out, and the centre too.", "Densities of states are of both spins, and are converged to about 5%, except beside narrow peaks and in dips. Those at the Fermi level are averaged over about 0.1 eV, so beside a steep edge they take in its tail.", "The rest of the states lies in shells that aren't named, such as most elements' outer s, or in no orbital, as between the atoms. Most metals' empty p shells aren't projected on, so their neighbours' counts and shares take in part of that weight.", "The d shell of Y is wide enough to take in part of the neighbours' states, so its weight in the filled states and at the Fermi level can be too high.", "These states are calculated without spin–orbit coupling, which would split Os 5d."], "structure": {"cell": {"a": 7.397, "b": 9.098, "c": 6.388}, "sites": [["Y", "4c", 0.044, 0.25, 0.13], ["Y", "8d", 0.1727, 0.0642, 0.6696], ["Os", "4c", 0.3838, 0.25, 0.9651]], "relaxed_in": "r²SCAN", "starting_structure": "a calculated one from the Materials Project"}, "values": {"filled_shells": {"Y 4d": {"electrons_per_atom": 2.0, "centre_eV": -1.71, "lower_mark_eV": -3.0, "upper_mark_eV": -0.3}, "Os 5d": {"electrons_per_atom": 7.3, "centre_eV": -2.09, "lower_mark_eV": -2.7, "upper_mark_eV": -1.3}}, "states_at_the_fermi_level_per_eV_per_atom": 0.7, "mean_states_per_eV_per_atom_in_ranges_from_the_fermi_level": {"−1.5 to 0 eV": 0.66, "−0.3 to 0 eV": 0.79, "0 to 0.3 eV": 0.82, "0 to 1.5 eV": 1.08}, "shares_at_the_fermi_level_percent": {"Y 4d": 73, "Os 5d": 9, "the rest": 18}, "states_at_the_fermi_level_per_eV_per_atom_of_its_element": {"Y 4d": 0.68, "Os 5d": 0.25}}, "ground_state": {"method": "r²SCAN", "program": "our DFT code", "energy_above_hull_meV_per_atom": 0, "magnetic_order": "none"}, "notes_on_the_results": {"notes": ["Within 1.5 eV of the Fermi level the density of states, per eV and atom and averaged over about 0.1 eV, is highest (1.42) at +1.25 eV. Within 1.5 eV of the Fermi level it is lowest (0.44) at −1.15 eV."]}, "run_times": {"this_property": ["Our DFT code, r²SCAN single point with density of states (16 atoms, 120 k-points, 792-point k-mesh for the density of states): 46 s on 16 vCPUs (AMD EPYC)."]}}